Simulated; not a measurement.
{"formula": "BaY2PdO5", "space_group": "P4/mbm", "property": "elastic stiffness", "method": {"name": "r²SCAN, from the stresses under strains of about 1% with the atoms relaxed, at 0 K", "program": "dft", "known_error": "In our tests of r²SCAN on semiconductors and insulators without moments, the bulk modulus was typically 6% from the measured one (167 crystals), and the shear modulus 4%, mostly too high (57)."}, "notes": ["The constants are the independent ones, in Voigt's notation, with x along a and y in the plane of a and b.", "The first three moduli are a polycrystal's, as Hill's means of Reuss's and Voigt's bounds, and they give the sound speeds and the Debye temperature. The hydrostatic bulk modulus is a single crystal's, in the limit of zero pressure. The minimum conductivity is Cahill's estimate of what vibrations alone would carry in the same solid fully disordered, at high temperature, and isn't the crystal's.", "An elastically stable crystal can still have unstable vibrations.", "The remaining notes are on the crystal's structure and ground state.", "In our tests on compounds of Rh, Ir, Pd, Pt or Au with oxygen or a halogen, the gap in r²SCAN was typically 30 to 50% narrower than HSE06's, which may itself be too wide."], "values": {"bulk_modulus_GPa": 146, "shear_modulus_GPa": 69.3, "young_modulus_GPa": 180, "poisson_ratio": 0.3, "elastically_stable": true, "elastic_constants_GPa": {"C11": 217, "C12": 122, "C13": 86.3, "C33": 298, "C44": 64.9, "C66": 81.2}, "density_g_per_cm3": 6.68, "hydrostatic_bulk_modulus_GPa": 146, "bulk_modulus_bounds_GPa": [146, 147], "shear_modulus_bounds_GPa": [67.3, 71.4], "universal_anisotropy_index": 0.31, "bulk_over_shear_modulus": 2.11, "young_moduli_along_x_y_z_GPa": [144, 144, 254], "linear_compressibilities_along_x_y_z_per_TPa": [2.46, 2.46, 1.93], "longitudinal_sound_speed_km_per_s": 5.98, "transverse_sound_speed_km_per_s": 3.22, "mean_sound_speed_km_per_s": 3.6, "debye_temperature_K": 446, "minimum_lattice_thermal_conductivity_W_per_m_K": 1.2}, "structure": {"cell": {"a": 6.525, "c": 5.86}, "sites": [["Ba", "2a", 0, 0, 0], ["Y", "4h", 0.1736, 0.6736, 0.5], ["Pd", "2d", 0, 0.5, 0], ["O", "2b", 0, 0, 0.5], ["O", "8k", 0.3593, 0.8593, 0.2587]], "relaxed_in": "r²SCAN", "starting_structure": "a measured one from the Crystallography Open Database"}, "ground_state": {"method": "r²SCAN", "program": "dft", "energy_above_hull_meV_per_atom": 5, "magnetic_order": "none"}, "run_times": {"this_property": ["r²SCAN relaxation in a fixed cell for the elastic constants, 5 runs (18 atoms, 5×5×5 k-mesh): from 9 s (1 step) to 19 s (4 steps) on 16 vCPUs (AMD EPYC), summing to 70 s."]}}